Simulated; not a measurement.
{"formula": "Ba2BiInSe5", "space_group": "Cmc2_1", "property": "point defect", "of": {"defect": "Ba vacancy", "site": ["Ba", "4a", 0, 0.129, 0.3735]}, "method": {"name": "r²SCAN+rVV10 supercell at one k-point, searched from several starting structures in PBEsol, corrected for its size, and set against HSE06's band edges", "program": "VASP 6.6.1, with our DFT code for the band edges and the permittivity, and pydefect 0.10.1 for the correction", "known_error": "This sort of defect wasn't checked systematically, but donors' levels deeper than 0.1 eV were 0.4 eV from measured ones on average, and anion vacancies' 0.6 eV; formation energies were 0.5 eV off for Schottky and Frenkel pairs, nearly all in halides, and a like calculation of neutral oxygen vacancies was 0.8 eV off."}, "notes": ["Charges from +4 to −2 were calculated, in a supercell of 54 atoms whose images lie 11.5 Å apart. There, at one mean-value k-point, away from Γ, VASP relaxed 43 defect structures with PBEsol, and then, with r²SCAN+rVV10, the best at each charge that the defect held. A relaxation stops, often at its first step in the second functional, once it is predicted to gain under 4 meV more in the first or 8 meV in the second, and that gain is counted. One that runs out of steps may have up to 50 meV left. The size correction (after Kumagai and Oba) uses a static permittivity of 16 to 37 by axis. Of two sites it is on the one that is lowest at a charge of −2, by 0.02 eV in PBEsol. Its other charges were started only there, and on another site its levels may differ.", "At a charge of 0 or above, the vacancy's holes can bond the anions around it in many ways. So further starting structures brought those anions together, or moved one towards the empty site. The most promising new structures, if any, were also relaxed in r²SCAN+rVV10, and count where it finds them clearly lower. A still lower one isn't ruled out."], "caution": "Some of these results are doubtful; see the notes after them.", "values": {"host_band_gap_eV": 1.78, "stable_charges": [2, -2], "further_charges_may_be_stable": true, "transition_levels": [{"charges": "+2/-2", "above_valence_band_eV": 0.51, "below_conduction_band_eV": 1.27}], "formation_energy_with_fermi_level_at_valence_band_top_eV": {"+4": 1.17, "+2": 0.74, "+1": 2.05, "0": 1.83, "-2": 2.77}, "formation_energy_with_fermi_level_in_mid_gap_eV": 0.99, "growth_for_these_energies": {"favours_the_defect": "most", "chemical_potentials_from_elements_at_0_K_eV": {"Ba": -5.06}, "in_equilibrium_with": ["solid BaBi₂Se₄ (structure by analogy)", "solid BaSe₃ from the Materials Project", "solid BaIn₂Se₄ from the Materials Project"]}, "opposite_growth": {"chemical_potentials_from_elements_at_0_K_eV": {"Ba": -3.81}, "in_equilibrium_with": ["elemental Bi", "solid BaSe from the Materials Project", "solid Ba₂In₂Se₅ from the Materials Project"], "adds_to_formation_energy_eV": 1.25}}, "structure": {"cell": {"a": 4.325, "b": 19.093, "c": 13.23}, "sites": [["Ba", "4a", 0, 0.1134, 0], ["Ba", "4a", 0, 0.129, 0.3735], ["Bi", "4a", 0, 0.2163, 0.6632], ["In", "4a", 0, 0.442, 0.2438], ["Se", "4a", 0, 0.045, 0.6322], ["Se", "4a", 0, 0.2847, 0.0177], ["Se", "4a", 0, 0.3125, 0.32], ["Se", "4a", 0, 0.3585, 0.6843], ["Se", "4a", 0, 0.4957, 0.914]], "relaxed_in": "r²SCAN+rVV10", "starting_structure": "a measured one from the Crystallography Open Database"}, "ground_state": {"method": "r²SCAN+rVV10", "program": "our DFT code", "energy_above_hull_meV_per_atom": 0, "magnetic_order": "none"}, "notes_on_the_results": {"notes": ["Aligned by the mean electrostatic potential, HSE06's valence-band top lies 0.20 eV below r²SCAN+rVV10's, and its conduction-band bottom 0.18 eV above r²SCAN+rVV10's, whose gap is 1.40 eV with the supercell's settings. These values leave out spin–orbit coupling, which narrows the ground state's gap by 0.10 eV. Unless it is said below, a deep level stays put while those edges move, so its depth changes by that edge's shift.", "The level (+2/−2) takes more than one electron at once (negative U), and there the charge +1 lies 0.80 eV higher, 0 lies 0.08 eV higher and −1 lies 0.12 eV higher with its hole self-trapped (and its self-interaction taken out).", "At a charge of −2, its 8 nearest Se (at first 3.26 to 3.78 Å away) move by under 0.05 Å on average. At a charge of +2, one Se atom nearby moves 4.2 Å, into the empty site, and then has 4 Se at 2.59 to 2.79 Å.", "At a charge of 0 it or the atoms near it can rearrange, but the best such structure that was found misses being stable by 0.08 eV where it comes nearest: one Se atom nearby moves 2.0 Å towards the site, and then has 1 Se at 2.39 Å and 1 In at 2.65 Å.", "The following capture's numbers are only for information, and aren't settled, since one of its two states is never stable. At a charge of −1 the defect can capture an electron from the conduction-band bottom, which frees 1.39 eV. The atoms then move, by 5.4 amu^½ Å in mass-weighted distance, and give 0.48 eV to phonons, so the emission peaks at 0.91 eV. Of that relaxation, 0.12 eV is the correction for the cell's size, mostly for the ions' polarisation beyond it. The motion and its forces are only those within the cell. By the forces that set off that motion, the phonons' mean energy is 15 meV, and so the Huang–Rhys factor is 31. That makes the band 0.20 eV wide at half its height in the cold, and 0.38 eV at 300 K. The two states' parabolas cross 0.43 eV up, which is the classical barrier to capture without light. Any error in HSE06's gap passes into these energies. This capture is at the level (−1/−2), 0.39 eV above the valence-band top and 1.39 eV below the conduction-band bottom. That isn't among the levels above, since the state at a charge of −1 misses being stable by 0.12 eV where it comes nearest. In that state the hole traps itself. It is shared by two Se, which close from 4.28 to 3.69 Å and hold 40% and 38% of its orbital.", "With the Fermi level at the valence-band top, the formation energy is 2.39 eV at a charge of −1. By these runs that charge is never stable.", "With the Fermi level less than 0.39 eV below the conduction-band bottom its energy is below zero, so it would form until it had pushed the Fermi level back.", "At a charge of +2 it has in effect become Se on Ba's site beside a vacancy of Se. No barrier to that change was calculated, so a plain vacancy may persist, with other levels. Only the nearest neighbours are listed, so longer bonds may be left out.", "The remaining notes are on the crystal's structure and ground state.", "Spin–orbit coupling narrows the gap in r²SCAN+rVV10 little, if at all. In our tests on such compounds of Pb, Bi or Po, that gap was typically 20 to 30% narrower than HSE06's, which may itself be too wide."]}, "run_times": {"this_property": ["Our DFT code, r²SCAN single point, 2 runs (18 atoms): 53 s (20 k-points) and 2.5 min (80 k-points) on 4 vCPUs (Intel Xeon).", "Our DFT code, r²SCAN single point with band energies (18 atoms, 20 k-points, bands at 48 k-points): 37 s on 16 vCPUs (AMD EPYC).", "Our DFT code, r²SCAN single point with band energies, 3 runs (18 atoms): from 70 s (20 k-points, bands at 6 k-points) to 82 s (60 k-points, bands at 4 k-points) on 4 vCPUs (Intel Xeon), summing to 3.9 min.", "Our DFT code, HSE06 single point with band energies (18 atoms, 24 k-points, bands at 1 k-point): 3.5 min on 32 vCPUs (AMD EPYC).", "Our DFT code, r²SCAN DFPT Γ-point phonons, permittivity and Born charges with their ground state (18 atoms, 40 k-points, further k-points of its own for the field's response): 18 min on 4 vCPUs (Intel Xeon 6975P-C).", "pydefect, finite-size charge corrections, 42 runs: 1 to 6 s each on 4 vCPUs, summing to 1.8 min.", "Its runs, timed or not, include those on the perfect crystal, and any on an element, but not those behind its hull of competing phases."]}}